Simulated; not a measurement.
{"material": "amorphous SiO₂/largely crystalline HfO₂ with an oxide layer of 50% Be and 50% Ge", "family": "dipole layers between amorphous silica and largely crystalline hafnia", "design": {"dopant": "Be", "codopant": "Ge", "share": 50}, "added_cations_1e14_per_cm2": {"Be": 3.63, "Ge": 3.63}, "method": "Learned potentials made this structure. NEP89 quenched the two films, and PET-MAD relaxed them, and then, with every mass set to 25 u, melted the middle of the stack at 5000 K, held it at 3200 K for 4.5 ps, cooled it to 1400 K in 9 ps and then to 100 K, and relaxed it. r²SCAN at 500 eV (PAW, Γ point, dipole correction) then relaxed it for up to 12 steps, towards 0.12 eV/Å. Atoms tagged 0 stayed where the potentials put them, and those tagged 2 moved as one body. The undoped stacks' and crystalline oxides' values were calculated beforehand in the DFT code, with the same PAW files. A threshold shift is the vacuum step of a blank, which is the same stack with a layer of HfO₂, less this stack's.", "check_against_measurements": "This method missed its check: for six elements, differences between mean shifts were 0.32 V off, where 0.25 was allowed and predicting no change gives 0.44. That supports a large change's direction, and not its size. The other quantities are unchecked. No measured shift was compared for Be. No measured shift was compared for Ge.", "limits": "There is no silicon channel, gate metal or fixed charge, and the layer was put at the interface by hand. The potentials have no explicit long-range electrostatics. PET-MAD's energies favour large dipoles more than r²SCAN's do, so it probably exaggerates differences between layers. The slab's free faces can set its gap. The melt's height is fixed by an assumed volume for each oxide, which the added thickness mostly repeats.", "note": "This is one small glass. Its step scatters from glass to glass by 0.6 to 1.2 V, depending on the layer, so only the mean of many is a prediction. A state's shares are as the DFT code divides it among the atoms, and another division would give other shares.", "zero_of_the_shifts": "The blank only adds HfO₂ to HfO₂, which should shift nothing, yet its vacuum step lies 0.26 ± 0.05 V from that of the stack with no layer, for an unknown cause. So the zero of these shifts is unsure by about that much, and those from the blank were mostly more negative than the measured ones.", "threshold_shift_of_all_cells_V": {"mean": 0.158, "standard_error": 0.072, "cells": 126, "mean_from_the_stack_with_no_layer": 0.423}, "r2SCAN": {"vacuum_step_hafnia_less_silica_eV": -2.342, "slab_gap_eV": 3.625, "highest_filled_state_shares": {"Si": 0.03, "O": 0.94, "Hf": 0.0, "Be": 0.02, "Ge": 0.0}, "lowest_empty_state_shares": {"Si": 0.0, "O": 0.4, "Hf": 0.59, "Be": 0.0, "Ge": 0.01}, "threshold_shift_V": 1.381, "largest_force_left_eV_per_angstrom": 0.094, "dopants": {"Be": {"effective_coordination_number": 3.15, "oxygen_bond_angstrom": 1.555, "share_of_its_oxygens_on_Si": 0.38, "share_of_its_oxygens_on_Hf": 0.46}, "Ge": {"effective_coordination_number": 3.75, "oxygen_bond_angstrom": 1.746, "share_of_its_oxygens_on_Si": 0.33, "share_of_its_oxygens_on_Hf": 0.47}}, "Si_O_Si_bridges": 43, "oxygens_on_one_Si": 10, "O_O_bonds": 0}, "structure_from_the_learned_potentials": {"cell_angstrom": [10.5, 10.5, 28.0], "elements": "Si O Si O O Si Si O Si O O O O Si O Si O O O O Si O Si O O Si Si Si O O O O Si O O Si O O O Si O O O Si O Si O O O O O O O Si Si O O O O O O O Si Si Si O Si O O Si O O Hf Hf Hf Hf Hf O O O Hf Hf O Hf Hf O O O O O O Hf O O O O O O Hf Hf O Hf O O O O O O Hf O O O Hf O Hf O Hf Hf O O O O O Hf O Hf O O O O O Hf Hf O Hf Hf O O O O O O O O O O O O Be Ge Ge O O Ge O Be Be O O O O O Ge Be", "tags": "11110010100100000000010111100001010100101010001010110011000111111111001122212222211122112112121211111212111212122212112122121212122112212111212211111111111111111111", "positions_angstrom": [[6.888, 4.748, 8.995], [5.866, 5.041, 14.433], [0.719, 2.401, 10.828], [9.674, 2.54, 11.438], [0.617, 8.298, 5.671], [5.634, 7.336, 8.351], [4.328, 5.766, 10.089], [6.863, 6.361, 8.801], [8.626, 10.13, 11.304], [8.092, 10.269, 7.747], [0.619, 5.64, 5.806], [4.792, 7.359, 9.736], [3.835, 1.949, 5.18], [0.667, 4.243, 6.636], [4.625, 6.351, 7.525], [8.202, 0.136, 6.152], [4.425, 3.103, 7.422], [7.179, 9.641, 5.34], [0.771, 4.534, 8.235], [8.822, 2.155, 8.381], [4.677, 1.736, 8.26], [5.359, 4.579, 9.547], [8.435, 2.931, 7.014], [1.717, 9.406, 10.227], [4.228, 5.694, 11.66], [1.98, 6.874, 13.59], [3.561, 1.348, 11.319], [1.352, 7.004, 6.266], [7.817, 1.752, 6.03], [5.42, 7.312, 5.179], [9.778, 3.491, 6.314], [9.72, 9.65, 10.173], [3.579, 0.453, 5.823], [7.483, 3.59, 12.75], [2.006, 3.444, 6.204], [2.033, 9.519, 11.84], [9.753, 10.49, 5.672], [1.272, 7.04, 7.9], [2.207, 8.054, 12.516], [5.799, 8.831, 5.745], [3.492, 10.271, 11.756], [2.869, 7.014, 5.718], [2.088, 1.981, 11.619], [7.788, 0.97, 8.795], [6.238, 1.427, 8.584], [0.658, 9.84, 6.168], [7.856, 4.132, 10.154], [2.009, 0.063, 5.614], [0.584, 6.388, 10.288], [0.725, 9.852, 7.777], [7.742, 0.627, 10.365], [4.636, 1.884, 12.448], [3.978, 0.544, 7.401], [3.627, 3.347, 6.026], [0.488, 5.296, 11.482], [0.655, 1.308, 9.612], [5.976, 8.555, 7.338], [4.214, 4.76, 5.427], [7.401, 4.099, 7.537], [7.682, 8.856, 11.782], [8.98, 0.26, 12.718], [3.985, 1.689, 9.775], [8.583, 3.786, 11.571], [1.401, 5.851, 8.987], [6.888, 3.754, 14.252], [0.554, 4.401, 15.863], [0.565, 10.167, 9.392], [9.466, 5.091, 11.98], [4.566, 9.791, 5.262], [4.319, 6.324, 5.922], [6.092, 2.394, 14.68], [2.908, 5.498, 9.375], [6.921, 4.34, 21.289], [9.508, 2.586, 22.388], [4.258, 9.589, 22.38], [2.512, 4.098, 17.212], [9.51, 9.586, 22.385], [8.361, 0.84, 22.813], [5.512, 6.087, 20.805], [2.79, 6.088, 21.0], [1.674, 4.34, 21.292], [5.431, 6.134, 18.6], [6.616, 4.376, 19.126], [0.123, 2.489, 18.755], [9.507, 6.085, 22.387], [5.552, 4.342, 22.764], [7.495, 8.484, 15.013], [1.399, 4.183, 19.086], [0.302, 7.841, 22.754], [1.531, 9.568, 17.197], [4.392, 6.602, 16.668], [1.674, 7.84, 21.284], [9.37, 0.871, 19.07], [8.36, 4.34, 22.816], [6.974, 6.069, 17.202], [0.301, 4.335, 22.762], [9.607, 6.429, 16.786], [6.614, 9.877, 16.983], [2.752, 7.884, 17.485], [2.97, 0.676, 17.04], [4.13, 4.567, 18.527], [6.923, 7.834, 21.286], [1.433, 7.868, 19.134], [2.787, 2.591, 21.004], [6.679, 0.743, 19.184], [1.318, 2.275, 16.942], [9.157, 9.688, 17.18], [0.263, 2.582, 20.806], [5.204, 2.66, 18.693], [8.042, 6.085, 20.994], [4.143, 7.775, 18.948], [5.508, 2.597, 20.804], [6.924, 0.839, 21.286], [2.787, 9.59, 20.992], [0.117, 9.619, 18.68], [5.55, 0.841, 22.753], [7.967, 0.846, 17.644], [5.308, 9.555, 18.649], [8.361, 7.832, 22.813], [9.42, 4.377, 18.663], [8.037, 2.591, 20.999], [3.111, 7.843, 22.811], [1.404, 0.867, 19.129], [4.258, 2.591, 22.39], [9.424, 7.805, 18.874], [1.672, 0.839, 21.286], [6.749, 2.56, 17.376], [3.111, 0.838, 22.812], [1.65, 6.1, 17.302], [0.26, 9.59, 20.8], [5.552, 7.84, 22.757], [8.17, 7.842, 17.263], [7.913, 4.269, 17.327], [3.11, 4.342, 22.821], [4.259, 6.09, 22.39], [0.102, 6.102, 18.68], [5.51, 9.585, 20.797], [3.645, 0.895, 15.149], [1.365, 5.621, 12.786], [6.744, 7.939, 18.943], [0.267, 6.084, 20.807], [8.078, 4.019, 15.326], [0.301, 0.834, 22.76], [8.034, 9.586, 21.004], [4.042, 9.41, 17.003], [0.982, 10.3, 12.722], [1.188, 7.068, 14.965], [5.981, 10.21, 14.14], [10.336, 0.575, 13.313], [6.881, 8.708, 13.308], [4.94, 1.239, 14.045], [3.796, 2.534, 17.271], [3.594, 6.621, 13.965], [0.014, 2.764, 15.662], [3.285, 4.374, 15.434], [0.462, 6.048, 15.904], [6.536, 9.603, 15.479], [1.032, 3.983, 10.699], [9.301, 2.401, 16.991], [10.469, 1.694, 14.402], [5.715, 7.553, 13.053], [4.191, 0.742, 18.772], [4.415, 5.625, 15.18], [4.591, 6.7, 12.669]]}, "structure_after_r2SCAN": {"cell_angstrom": [10.5, 10.5, 28.0], "elements": "Si O Si O O Si Si O Si O O O O Si O Si O O O O Si O Si O O Si Si Si O O O O Si O O Si O O O Si O O O Si O Si O O O O O O O Si Si O O O O O O O Si Si Si O Si O O Si O O Hf Hf Hf Hf Hf O O O Hf Hf O Hf Hf O O O O O O Hf O O O O O O Hf Hf O Hf O O O O O O Hf O O O Hf O Hf O Hf Hf O O O O O Hf O Hf O O O O O Hf Hf O Hf Hf O O O O O O O O O O O O Be Ge Ge O O Ge O Be Be O O O O O Ge Be", "tags": "11110010100100000000010111100001010100101010001010110011000111111111001122212222211122112112121211111212111212122212112122121212122112212111212211111111111111111111", "positions_angstrom": [[6.95, 4.761, 8.976], [6.214, 4.742, 14.193], [0.962, 2.397, 10.716], [9.87, 2.497, 11.127], [0.617, 8.298, 5.671], [5.634, 7.336, 8.351], [4.35, 5.666, 9.988], [6.863, 6.361, 8.801], [8.804, 10.202, 11.257], [8.092, 10.269, 7.747], [0.619, 5.64, 5.806], [4.785, 7.296, 9.74], [3.835, 1.949, 5.18], [0.667, 4.243, 6.636], [4.625, 6.351, 7.525], [8.202, 0.136, 6.152], [4.425, 3.103, 7.422], [7.179, 9.641, 5.34], [0.771, 4.534, 8.235], [8.822, 2.155, 8.381], [4.677, 1.736, 8.26], [5.438, 4.508, 9.518], [8.435, 2.931, 7.014], [1.906, 9.402, 10.129], [4.184, 5.527, 11.554], [2.426, 6.831, 13.487], [3.677, 1.296, 11.283], [1.352, 7.004, 6.266], [7.817, 1.752, 6.03], [5.42, 7.312, 5.179], [9.778, 3.491, 6.314], [9.923, 9.86, 10.136], [3.579, 0.453, 5.823], [7.703, 3.322, 12.489], [2.006, 3.444, 6.204], [2.256, 9.399, 11.731], [9.753, 10.49, 5.672], [1.272, 7.04, 7.9], [2.622, 7.942, 12.354], [5.799, 8.831, 5.745], [3.68, 10.217, 11.705], [2.869, 7.014, 5.718], [2.173, 1.813, 11.647], [7.788, 0.97, 8.795], [6.238, 1.427, 8.584], [0.658, 9.84, 6.168], [8.035, 4.248, 10.068], [2.009, 0.063, 5.614], [0.753, 6.341, 10.336], [0.725, 9.852, 7.777], [7.772, 0.594, 10.363], [4.834, 1.828, 12.318], [3.978, 0.544, 7.401], [3.627, 3.347, 6.026], [0.724, 5.244, 11.525], [0.993, 1.379, 9.441], [5.976, 8.555, 7.338], [4.214, 4.76, 5.427], [7.401, 4.099, 7.537], [8.082, 8.781, 11.658], [9.178, 0.349, 12.657], [3.989, 1.708, 9.752], [8.804, 3.722, 11.386], [1.454, 5.836, 8.954], [7.206, 3.44, 14.008], [0.943, 4.233, 15.598], [0.769, 10.246, 9.338], [9.705, 4.94, 11.982], [4.566, 9.791, 5.262], [4.319, 6.324, 5.922], [6.461, 2.053, 14.449], [2.967, 5.41, 9.217], [7.327, 4.075, 20.941], [9.915, 2.322, 22.04], [4.664, 9.324, 22.032], [2.92, 3.836, 16.916], [9.917, 9.322, 22.037], [8.768, 0.576, 22.465], [5.918, 5.823, 20.457], [3.197, 5.824, 20.652], [2.081, 4.075, 20.944], [5.807, 5.894, 18.261], [7.02, 4.111, 18.794], [0.52, 2.228, 18.415], [9.914, 5.821, 22.039], [5.958, 4.078, 22.416], [7.694, 8.147, 14.745], [1.805, 3.89, 18.776], [0.708, 7.577, 22.406], [1.876, 9.341, 16.86], [4.788, 6.323, 16.385], [2.081, 7.575, 20.936], [9.764, 0.608, 18.716], [8.767, 4.075, 22.468], [7.387, 5.805, 16.884], [0.708, 4.07, 22.414], [10.06, 6.264, 16.443], [6.948, 9.666, 16.654], [3.081, 7.644, 17.074], [3.321, 0.425, 16.758], [4.543, 4.289, 18.217], [7.33, 7.57, 20.938], [1.812, 7.639, 18.78], [3.194, 2.327, 20.656], [7.084, 0.478, 18.85], [1.704, 2.059, 16.62], [9.514, 9.416, 16.833], [0.67, 2.317, 20.458], [5.599, 2.392, 18.358], [8.448, 5.821, 20.646], [4.514, 7.517, 18.586], [5.915, 2.333, 20.456], [7.331, 0.575, 20.938], [3.194, 9.326, 20.644], [0.478, 9.355, 18.334], [5.957, 0.576, 22.405], [8.343, 0.584, 17.296], [5.669, 9.282, 18.31], [8.768, 7.568, 22.465], [9.822, 4.132, 18.324], [8.443, 2.327, 20.651], [3.518, 7.579, 22.463], [1.812, 0.615, 18.779], [4.665, 2.326, 22.042], [9.787, 7.549, 18.563], [2.078, 0.575, 20.938], [7.138, 2.297, 17.055], [3.517, 0.573, 22.463], [2.068, 5.806, 17.086], [0.666, 9.326, 20.452], [5.958, 7.575, 22.409], [8.55, 7.574, 16.913], [8.291, 3.998, 17.022], [3.517, 4.078, 22.473], [4.666, 5.825, 22.042], [0.477, 5.862, 18.366], [5.917, 9.321, 20.449], [3.933, 0.638, 14.86], [1.527, 5.649, 12.864], [7.127, 7.687, 18.599], [0.673, 5.82, 20.459], [8.434, 3.734, 15.027], [0.708, 0.57, 22.412], [8.44, 9.322, 20.656], [4.4, 9.157, 16.657], [1.123, 9.961, 12.67], [1.855, 7.037, 14.991], [6.189, 9.873, 13.838], [10.601, 0.453, 13.146], [7.137, 8.392, 13.031], [5.242, 0.979, 13.788], [4.202, 2.276, 16.932], [4.057, 6.556, 13.791], [0.404, 2.613, 15.36], [3.592, 4.172, 15.098], [0.953, 5.86, 15.689], [6.766, 9.304, 15.193], [1.369, 3.958, 10.782], [9.694, 2.152, 16.655], [10.996, 1.672, 14.014], [6.215, 7.117, 12.484], [4.582, 0.481, 18.45], [4.781, 5.37, 14.895], [4.877, 6.51, 12.406]]}, "run_times": ["melt and quench of 2 cells with the learned potential PET-MAD, 64 runs (164 atoms): 3,076 to 6,267 s each on 4 vCPUs (AMD EPYC).", "r²SCAN relaxation, 128 runs (164 atoms): 103 to 547 s each on 16 vCPUs (AMD EPYC, Intel Xeon).", "HSE06 single point, 4 runs (164 atoms): 415 to 1,285 s each on 16 vCPUs (AMD EPYC, Intel Xeon)."]}